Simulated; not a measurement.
{"formula": "LiCl·H2O", "space_group": "Cmcm", "property": "self-trapping of a carrier as a small polaron", "of": {"carrier": "electron"}, "method": {"name": "r²SCAN supercell at one k-point, searched from several distortions in PBEsol, with the carrier's self-interaction avoided by taking its energy from an orbital of the distorted, neutral cell and its forces from a run with a twentieth of it", "program": "VASP 6.6.1, with our DFT code for the permittivities", "known_error": "In 34 cases in oxides and halides, of which only three were free holes, it agreed with measurement on whether a carrier traps itself."}, "notes": ["A starting distortion around a single atom was calculated for Li and H, and for no other element.", "Only a few of the crystal's bonds and sites were distorted, so a trap elsewhere isn't ruled out.", "The remaining notes are on the crystal's structure and ground state.", "The gap in r²SCAN is typically 20 to 30% too narrow, by our tests."], "structure": {"cell": {"a": 7.592, "b": 7.681, "c": 7.591}, "sites": [["Li", "4a", 0, 0, 0], ["Li", "4c", 0, 0.3197, 0.25], ["O", "8f", 0, 0.2652, 0.507], ["H", "16h", 0.1004, 0.3147, 0.5705], ["Cl", "8g", 0.2389, 0.0248, 0.25]], "relaxed_in": "r²SCAN", "starting_structure": "a measured one from the Crystallography Open Database"}, "values": {"trapping_energy_eV": 0.0}, "ground_state": {"method": "r²SCAN", "program": "our DFT code", "energy_above_hull_meV_per_atom": 0, "magnetic_order": "none"}, "notes_on_the_results": {"notes": ["The supercell has 80 atoms, and its images lie 10.7 Å apart. In that cell, at one mean-value k-point, away from Γ, VASP relaxed four starting distortions with PBEsol, in which none bound the electron, and then the likeliest of them with r²SCAN. In r²SCAN, at that k-point, the undistorted cell's lowest empty orbital is 37% on Cl, 27% on O, 19% on H and 17% on Li, counting only what lies within spheres about the atoms, which would miss much of it if it is s-like.", "No self-trapped electron was found. From the likeliest starting structure it spread too far to count as localised in both functionals, even when the forces that it exerts on the atoms were artificially increased. So the trapping energy is given as 0. A large polaron, wider than the cell, isn't ruled out."]}, "run_times": {"this_property": ["Our DFT code, r²SCAN single point (20 atoms, 36 k-points): 7 s on 4 vCPUs (AMD EPYC).", "Our DFT code, r²SCAN DFPT Γ-point phonons, permittivity and Born charges with their ground state (20 atoms, 36 k-points, further k-points of its own for the field's response): 22 s on 16 vCPUs (AMD EPYC)."]}}